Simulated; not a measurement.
{"formula": "TaRu3", "space_group": "Pm-3m", "property": "Raman spectrum", "method": {"name": "harmonic modes at Γ, from force constants by perturbation theory in r²SCAN", "program": "The DFT code, with our own scripts for the modes and their symmetries", "known_error": "In our tests on 8 metals, half of 23 measured Raman lines were met within 2.1%, but three were 13 to 15% off."}, "notes": ["The k-points can move a metal's low modes far: in our tests a denser mesh raised one by half in one metal, and made a large imaginary one real in another.", "The values leave out spin–orbit coupling."], "values": {"lines_allowed_by_symmetry": 0, "strongest_line_cm-1": null, "strongest_line_percent_of_area": null, "strongest_line_efficiency_1e-9_per_cm_per_sr": 0, "total_efficiency_1e-9_per_cm_per_sr": 0, "lines": [], "optical_modes_by_where_symmetry_allows_them": {"infrared": "2T1u", "neither Raman nor infrared": "T2u"}}, "structure": {"cell": {"a": 3.872}, "sites": [["Ta", "1a", 0, 0, 0], ["Ru", "3c", 0, 0.5, 0.5]], "relaxed_in": "r²SCAN", "starting_structure": "a calculated one from the Materials Project"}, "ground_state": {"method": "r²SCAN", "program": "dft", "energy_above_hull_meV_per_atom": 65, "magnetic_order": "none"}, "notes_on_the_results": {"notes": ["There is no first-order Raman line. Weaker scattering by pairs of phonons isn't calculated.", "A separate calculation of its harmonic spectrum, by frozen waves, found no imaginary mode at its own wavevectors."]}, "run_times": {"this_property": ["r²SCAN DFPT Γ-point phonons with their ground state (4 atoms, 3,456 k-points): 1.8 min on 16 vCPUs (AMD EPYC)."]}}